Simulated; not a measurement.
{"formula": "Ba2SmCu3O6", "space_group": "P4/mmm", "property": "magnetic ground state among collinear orders", "method": {"name": "r²SCAN", "program": "our DFT code", "known_error": "On insulators without a U in our tests, it told rightly whether a magnet has a net moment or is an antiferromagnet in 124 of 135, missed measured ordered moments by 0.4 μB on average, and gave an order to 9 of 22 that really have none. Its competing phases and elements may have used one too. Put on one zero, their energies agreed within 0.13 meV per atom in nine of ten, but about one magnetic run in fifty ended in another state."}, "notes": ["The moments are spins alone, and a site's is that within a sphere whose radius is about 0.4 of its atom's shortest bond.", "A label such as Cu2 counts that element's sites, in the structure's order.", "Sm is calculated as trivalent, with its 4f electrons held in the core, so their moment and levels are left out. Its PAW file is pslibrary's, regenerated with an added f projector that was set by agreement with VASP."], "caution": "Some of these results are doubtful; see the notes after them.", "structure": {"cell": {"a": 3.871, "c": 11.91}, "sites": [["Ba", "2g", 0, 0, 0.3079], ["Sm", "1a", 0, 0, 0], ["Cu", "1d", 0.5, 0.5, 0.5], ["Cu", "2h", 0.5, 0.5, 0.1403], ["O", "2h", 0.5, 0.5, 0.3491], ["O", "4i", 0, 0.5, 0.1254]], "relaxed_in": "r²SCAN", "starting_structure": "a calculated one from the Materials Project"}, "values": {"magnetic_order_without_4f_moments": "antiferromagnetic", "kind_of_order_is_decided_in_this_method": true, "net_moment_without_4f_moments_μB_per_formula_unit": 0.0, "site_moments_without_4f_moments_μB": {"Cu2": [0.5, -0.5]}, "list_of_orders": [{"order": "the ground state's order (spins opposed in all of the Cu2–Cu2 pairs at 3.32 Å, all at 3.87 Å and all at 8.63 Å)", "energy_meV_per_magnetic_atom": -57}, {"order": "spins opposed in all of the Cu2–Cu2 pairs at 3.32 Å, all at 3.87 Å and none at 8.63 Å", "energy_meV_per_magnetic_atom": -57}, {"order": "spins opposed in none of the Cu2–Cu2 pairs at 3.32 Å, all at 3.87 Å and all at 8.63 Å", "energy_meV_per_magnetic_atom": -54}, {"order": "spins opposed in none of the Cu2–Cu2 pairs at 3.32 Å, all at 3.87 Å and none at 8.63 Å", "energy_meV_per_magnetic_atom": -54}, {"order": "parallel spins (0.1 μB on Cu)", "energy_meV_per_magnetic_atom": 0}]}, "ground_state": {"method": "r²SCAN", "program": "our DFT code", "energy_above_hull_meV_per_atom": 0}, "notes_on_the_results": {"notes": ["By their coarse meshes of k-points, the list's energies can be several meV off.", "Spins are opposed in all of the Cu2–Cu2 pairs at 3.34 Å and in all at 3.87 Å. The spins form (112) layers 1.1 to 1.4 Å apart, two up and two down. The pairs that O bridges at over 140° are Cu–O–Cu at 3.87 Å (169°), all opposed.", "This is the lowest state found from 11 collinear starts. The list's distances and energies, per magnetic atom, are from rougher runs with fewer k-points, on the structure relaxed from parallel spins. With the two compared states relaxed and with the full k-points, this state lies 62 meV per magnetic atom below the state without moments. The atoms that count as magnetic here are 2/3 of the Cu.", "Without a U, the gap in r²SCAN of a compound with moments on an open d shell can be several times too narrow."]}}